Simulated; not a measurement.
{"formula": "CsCeSiS4", "space_group": "Pnma", "property": "magnetic ordering temperature, exchange couplings and magnons", "method": {"name": "r²SCAN+rVV10 fit to collinear orders' energies, with a classical Monte Carlo", "program": "The DFT code and UppASD 6.0.2", "known_error": "Our tests had too few crystals with such spins to give its error."}, "notes": ["These values belong to the calculated collinear order, which may well not be the real one, and another order would have others.", "The couplings are from the energies of collinear orders, with the relaxed crystal held. 12 runs were made, in cells of up to 56 atoms. The k-meshes have 16 to 32 points.", "The Curie–Weiss temperature is much rougher than an ordering temperature, and can have the wrong sign where couplings compete.", "With the same couplings, quantum spins S would have mean-field and Curie–Weiss temperatures (S + 1)/S times as large as these classical ones.", "The remaining notes are on the crystal's structure and ground state.", "r²SCAN leaves the 4f electron of trivalent Ce at the Fermi level, which can make an insulator a metal. A partly filled 4f shell has several states in r²SCAN, and a calculation can end in one that is up to 0.1 eV per atom above the lowest.", "r²SCAN+rVV10 can choose the wrong magnetic order, or give one to a crystal that really has none."], "caution": "Some of these results are doubtful; see the notes after them.", "values": {"curie_temperature_K": null}, "structure": {"cell": {"a": 17.785, "b": 6.665, "c": 6.46}, "sites": [["Cs", "4c", 0.217, 0.25, 0.0082], ["Ce", "4c", 0.4769, 0.25, 0.2118], ["Si", "4c", 0.4124, 0.25, 0.7152], ["S", "4c", 0.0283, 0.25, 0.8676], ["S", "4c", 0.3421, 0.25, 0.4539], ["S", "8d", 0.1056, 0.4988, 0.4114]], "relaxed_in": "r²SCAN+rVV10", "starting_structure": "a calculated one from the Materials Project"}, "ground_state": {"method": "r²SCAN+rVV10", "program": "dft", "energy_above_hull_meV_per_atom": 0, "magnetic_order": "ferromagnetic", "kind_of_order_is_decided_in_this_method": false}, "notes_on_the_results": {"notes": ["The fit is too poor for any of the figures below to be given as a value. Such a misfit comes from couplings of more than two spins, from orbitals that are filled differently in different orders, or from longer couplings than could be fitted.", "They are fitted to E = −Σ J e·e over pairs of unit vectors, so a positive J favours parallel spins. There are 5 couplings, out to 8.9 Å, which take in those of longer bonds. Of the couplings, 3 are too small to tell from none, and taken as none. The fit misses the energies by 0.39 meV per spin, where those energies span 5.6 meV per spin. The spins are Ce 1.0 μB, by the orders' net moments. Spin–orbit coupling is left out, and the functional describes the f moments of Ce badly, so what follows may be far from the truth.", "The chief couplings in meV, each with the first atom's number of such neighbours: Ce–Ce +1.01 (2 at 4.39 Å), −2.07 (2 at 6.66 Å).", "All of one atom's couplings add up to: Ce −2.12 meV.", "Cooled in UppASD, the model ends in a spiral or canted state, 3.2 meV per spin below this order. In that state the Ce–Ce pairs at 4.39 Å that are parallel in this order have a mean cosine of +0.12, and the Ce–Ce pairs at 6.66 Å that are parallel in this order have a mean cosine of −0.97.", "In a classical Monte Carlo (UppASD) the cooled state orders at 0.33 K, against 16 K in mean field. That state isn't the collinear order that was calculated. Its couplings of over a twentieth of the strongest join the spins only into chains. The Monte Carlo's figure then rests on what little holds the order together, and on the shape of the sample that was simulated, so it isn't given as a value. Whether and where the real crystal orders would also depend on quantum fluctuations and on the anisotropy, which is left out. The Curie–Weiss temperature is −8.2 K.", "The remaining notes are on the crystal's structure and ground state.", "The magnetic order is undecided, since the lowest states are too close to rank with confidence.", "Beside the open 4f shell of trivalent Ce, the gap in r²SCAN+rVV10 usually opens at the 4f levels, and one of this size was typically a third of HSE06's in our tests."]}, "run_times": {"this_property": ["r²SCAN+rVV10 single point, 12 runs (spin-polarised): from 1.8 min (28 atoms, 32 k-points) to 15 min (56 atoms, 16 k-points) on 16 vCPUs (AMD EPYC), summing to 77 min.", "UppASD, classical Heisenberg Monte Carlo temperature scan with the model's ground state (4 spins and 8 couplings per cell, supercells of some thousands of spins): 65 s on 16 vCPUs (AMD EPYC).", "Together these used 21 vCPU-hours."]}}